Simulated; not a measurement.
{"formula": "In6WO12", "space_group": "R-3", "property": "point defect", "of": {"defect": "Cr on In's site"}, "method": {"name": "r²SCAN supercell at one k-point, searched from several starting structures in PBEsol, relaxed in VASP, given its energies by single points in our DFT code, corrected for its size, and set against HSE06's band edges, with VASP's changes of energy in a larger supercell of 152 atoms", "program": "VASP 6.6.1 for the supercells' structures, with our DFT code for their energies, our DFT code for the band edges and the permittivity, and pydefect 0.10.1 for the correction", "known_error": "Twenty-nine levels of Ti to Cu, nearly all in tetrahedral semiconductors, were 0.2 eV from measured ones on average, but both in gaps of over 3.5 eV were 0.8 too high; formation energies were 0.5 eV off for Schottky and Frenkel pairs, nearly all in halides, and a like calculation of neutral oxygen vacancies was 0.8 eV off; those tests had no larger supercell. All those tests but the oxygen vacancies' had VASP's energies for the supercells, and not our DFT code's. The cells weren't relaxed again in our DFT code, which would usually change the energies only slightly. A capture's relaxation and emission peak are more sensitive to that."}, "notes": ["Charges from +3 to −1 were calculated, in a supercell of 76 atoms whose images lie 9.5 Å apart. There, at one mean-value k-point, away from Γ, VASP relaxed 47 defect structures with PBEsol, and then, with r²SCAN, the best at each charge that the defect held. A relaxation stops, often at its first step in the second functional, once it is predicted to gain under 4 meV more in the first or 8 meV in the second, and that gain is counted. One that runs out of steps may have up to 50 meV left. The size correction (after Kumagai and Oba) uses a static permittivity of 18 to 45 by axis.", "Only the nearest neighbours are listed, so longer bonds may be left out. In such a compound of W, HSE06's gap may be too wide as well as too narrow, and the levels' depths err with it. The edges' error also passes into the formation energies of charged states, and of those with a shallow or localised carrier.", "The remaining notes are on the crystal's structure and ground state.", "The gap in r²SCAN is typically 20 to 30% too narrow, by our tests."], "caution": "Some of these results are doubtful; see the notes after them.", "structure": {"cell": {"a": 9.517, "c": 8.951}, "sites": [["In", "18f", 0.0331, 0.2492, 0.6442], ["W", "3a", 0, 0, 0], ["O", "18f", 0.0167, 0.1766, 0.8813], ["O", "18f", 0.0193, 0.2186, 0.3945]], "relaxed_in": "r²SCAN", "starting_structure": "a measured one from the Crystallography Open Database"}, "values": {"host_band_gap_eV": 3.7, "stable_charges": [3, 2, 1, 0], "transition_levels": [{"charges": "+3/+2", "above_valence_band_eV": 1.55, "below_conduction_band_eV": 2.15}, {"charges": "+2/+1", "above_valence_band_eV": 1.86, "below_conduction_band_eV": 1.84}, {"charges": "+1/0", "above_valence_band_eV": 2.11, "below_conduction_band_eV": 1.59}], "formation_energy_with_fermi_level_at_valence_band_top_eV": {"+3": -4.71, "+2": -3.16, "+1": -1.3, "0": 0.81}, "formation_energy_with_fermi_level_in_mid_gap_eV": 0.54, "growth_for_these_energies": {"favours_the_defect": "most", "chemical_potentials_from_elements_at_0_K_eV": {"Cr": -2.61, "In": -1.09}, "in_equilibrium_with": ["the phases into which the crystal would decompose, in its place", "solid In₂WO₆ (structure by analogy)", "solid Cr₂WO₆ from the Materials Project"]}, "unpaired_electrons": {"+3": 0, "+2": 1, "+1": 2, "0": 3}, "capture_of_a_carrier": {"charge_before": 1, "captures": "hole", "zero_phonon_line_eV": 1.86, "relaxation_energy_eV": null, "mean_phonon_energy_meV": null, "huang_rhys_factor": null, "classical_barrier_to_nonradiative_capture_eV": null, "emission_peak_if_radiative_eV": null, "emission_width_at_300_K_eV": null}}, "ground_state": {"method": "r²SCAN", "program": "our DFT code", "energy_above_hull_meV_per_atom": 7, "magnetic_order": "none"}, "notes_on_the_results": {"notes": ["Aligned by the mean electrostatic potential, HSE06's valence-band top lies 0.75 eV below r²SCAN's, and its conduction-band bottom 0.24 eV above r²SCAN's, whose gap is 2.71 eV with the supercell's settings. These values leave out spin–orbit coupling, which hardly changes the ground state's gap. Unless it is said below, a deep level stays put while those edges move, so its depth changes by that edge's shift.", "The formation energies and levels are from single points in our DFT code with r²SCAN, at the same k-point, on the structures that VASP relaxed: the perfect cell's and the defect's at charges of +3, +2, +1, 0 and −1. The elements' energies are our DFT code's too, as the chemical potentials are. The structures, the spins, the orbitals that decide which states count, the changes in the larger supercell and the relaxation that follows a capture are VASP's. So are r²SCAN's own gap and band edges above, and the energy by which the perfect crystal traps a carrier, which therefore compares only roughly with the energies here.", "With r²SCAN, VASP also relaxed the states that are stable or nearly so in a larger supercell, of 152 atoms whose images lie 12.5 Å apart, and corrected them likewise. That changed their energies by +0.20 eV at +3, +0.05 eV at +2, +0.07 eV at +1 and −0.03 eV at 0. The results include those changes, while the structures, the relaxation that follows a capture and any other state's energy are the first cell's. Counting from the valence-band top, the first cell alone gave (+3/+2) at 1.71 eV; (+2/+1) at 1.84 eV; (+1/0) at 2.20 eV. A still larger cell might move (+3/+2) by up to as much again, either way.", "At a charge of +3, it has 5 O at 1.62 to 2.36 Å, where In had 6 O at 2.07 to 2.29 Å (of which 1 O is now 3.18 Å away), and lies 0.5 Å off the site, and one O atom has moved 0.9 Å towards the defect's site. At a charge of +2, with one unpaired electron and 82% of the atoms' spin on one Cr, it has 5 O at 1.68 to 2.21 Å, where In had 6 O at 2.07 to 2.29 Å (of which 1 O is now 3.08 Å away), and lies 0.4 Å off the site. At a charge of +1, with two unpaired electrons and 91% of the atoms' spin on one Cr, it has 5 O at 1.79 to 2.08 Å, where In had 6 O at 2.07 to 2.29 Å (of which 1 O is now 3.00 Å away), and lies 0.4 Å off the site. At a charge of 0, with three unpaired electrons and 94% of the atoms' spin on one Cr, it has 5 O at 1.90 to 2.07 Å, where In had 6 O at 2.07 to 2.29 Å (of which 1 O is now 2.87 Å away), and lies 0.3 Å off the site.", "These energies put the crystal 7 meV per atom above its competing phases of other formulas, which is within the functional's error, so it is taken as level with them, which narrows the chemical potentials' range or fixes them.", "At a charge of +1 the defect can capture a hole from the valence-band top, which frees 1.86 eV. The energy that the atoms then give to phonons is uncertain, since before they move the captured carrier may lie partly in a band, so it isn't given, and nor is what follows from it. Any error in HSE06's gap passes into these energies. Transitions within Cr's own d or f shells weren't calculated. The hole is taken from its band's edge, though by this method it first traps itself in this crystal, by 0.78 eV, which would lower the zero-phonon line by as much.", "At a charge of +1 at least one starting structure didn't settle, or rearranged the whole cell, and is left out. Where Cr has a partly filled d or f shell, its levels are less sure, since r²SCAN misplaces such a shell.", "With the Fermi level at the valence-band top, the formation energy is 7.37 eV at a charge of −1. By these runs that charge is never stable, and in a larger cell the defect may not keep it.", "O₂ is taken as no richer than at 1000 K and 1 bar, and all else is at 0 K. With the Fermi level less than 1.58 eV above the valence-band top its energy is below zero, so it would form until it had pushed the Fermi level back."]}, "run_times": {"this_property": ["Our DFT code, r²SCAN single point, 7 runs: from 5 s (19 atoms, 54 k-points) to 5.2 min (76 atoms, 1 k-point, spin-polarised, charged cell) on 4 vCPUs (Intel Xeon), summing to 19 min.", "Our DFT code, HSE06 single point with band energies (19 atoms, 54 k-points, bands at 2 k-points): 58 s on 16 vCPUs (AMD EPYC).", "Our DFT code, r²SCAN single point with band energies (19 atoms, 100 k-points, bands at 4 k-points): 14 s on 4 vCPUs (Intel Xeon Platinum 8488C).", "Our DFT code, r²SCAN DFPT Γ-point phonons, permittivity and Born charges with their ground state (19 atoms, 81 k-points, further k-points of its own for the field's response): 52 s on 16 vCPUs (AMD EPYC).", "pydefect, finite-size charge corrections, 51 runs: 2 to 4 s each on 4 vCPUs, summing to 1.9 min.", "Its runs, timed or not, include those on the perfect crystal, and any on an element, but not those behind its hull of competing phases."]}}